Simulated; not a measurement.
{"formula": "YOF", "space_group": "P4/nmm", "property": "a calculation that gave no result", "of": {"calculation": "a search for hops corrected by DFT", "settings": {"ion": "Y", "by": "vacancy", "directions": 1}}, "method": {"name": "a search for hops corrected by DFT, for the crystal as relaxed in r²SCAN", "program": "UPET 0.3.1, and the DFT code"}, "notes": ["The remaining notes are on the crystal's structure and ground state.", "A real form can lie above another if it is made at high pressure or temperature. DFT can also misrank two forms, as r²SCAN puts rutile above anatase, and hcp Co above bcc.", "The gap in r²SCAN is typically 20 to 30% too narrow, by our tests."], "structure": {"origin_choice": 2, "cell": {"a": 3.833, "c": 5.45}, "sites": [["Y", "2c", 0.25, 0.25, 0.2113], ["O", "2a", 0.75, 0.25, 0], ["F", "2b", 0.75, 0.25, 0.5]], "relaxed_in": "r²SCAN", "starting_structure": "a calculated one from the Materials Project"}, "ground_state": {"method": "r²SCAN", "program": "dft", "energy_above_hull_meV_per_atom": 17, "magnetic_order": "none"}, "notes_on_the_results": {"notes": ["No barrier is given for Y by vacancies, since DFT didn't settle the vacancy in 10 steps from the learned potential's structure. The search ran in the learned potential PET-MAD, in a supercell of 48 atoms that repeats every 9.4 Å, with the crystal's lattice held. The vacancy is made by removing Y³⁺, against a uniform background charge. A real vacancy may take a lower charge than that. As the potential relaxes it in this supercell, without DFT, the vacancy is on a single site (1 atom of O has moved 1.1 Å). Energies are counted from the vacancy's lowest form, and the potential's values, in the same supercell, are in brackets. Those values and all of the potential's other figures below come from structures that the potential relaxed and DFT didn't. The hop calculated in r²SCAN is one of 3.56 Å, with its saddle at 2.80 eV (1.96). DFT's steps broke off before they had settled the lowest vacancy, so that energy is only the last step's, and is no result. The potential's own energies, on structures that it relaxed and DFT didn't, give 1.96 eV in this supercell. Taken as they stand, DFT's give a path in the ab plane at 2.80 eV. That figure comes from a run that broke down, so it is no result. In the supercell the potential has 4.38 eV for the saddle that limits its own easiest path, and on the same structures, with no atom moved, a second potential, PET-OMat, has 3.73 eV.", "The remaining notes are on the crystal's structure and ground state.", "The crystal lies 17 meV per atom above another structure of this formula, a measured one (COD 2106385) in space group R-3m."]}, "run_times": {"this_calculation": ["The learned potential PET-MAD, relaxations and nudged elastic bands for a vacancy's hops, then single points of the smaller cell in PET-OMat (47 atoms, at least 2 paths, minima and saddles relaxed again with 287 atoms): 10 min on 16 vCPUs (AMD EPYC).", "The learned potential PET-MAD, finite-difference Hessian to precondition DFT's steps, 2 runs (47 atoms): 36 to 37 s each on 4 vCPUs (AMD EPYC).", "r²SCAN single point, 22 runs (47 atoms, 1 k-point, charged cell): 8 to 13 s each on 4 vCPUs (AMD EPYC), summing to 3.8 min.", "Together these used 3.1 vCPU-hours."]}}